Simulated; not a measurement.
{"formula": "MgZn7O8", "space_group": "P3m1", "property": "piezoelectric response", "method": {"name": "r²SCAN, from the Berry phases and stresses of strained cells, the Born charges and the vibrations at Γ, at 0 K", "program": "dft", "known_error": "In our tests of r²SCAN on three crystals like wurtzite, d₃₃ was 2 to 20% from the measured one, and a soft crystal's coefficients, or those whose electrons' and atoms' parts largely cancel, can be much further off."}, "notes": ["The coefficients are the independent ones of one domain, in Voigt's notation, with x along a and y in the plane of a and b. e is for a held strain, and d for a free crystal.", "The remaining notes are on the crystal's structure and ground state.", "The gap of an oxide of Zn, Cd, In or tetravalent Sn in r²SCAN is often half the real one."], "structure": {"cell": {"a": 6.479, "c": 5.198}, "sites": [["Mg", "1a", 0, 0, 0], ["Zn", "1b", "1/3", "2/3", 0.4987], ["Zn", "3d", 0.5007, 0.4993, 0.9979], ["Zn", "3d", 0.8332, 0.1668, 0.5005], ["O", "1a", 0, 0, 0.3794], ["O", "1b", "1/3", "2/3", 0.8801], ["O", "3d", 0.5001, 0.4999, 0.3797], ["O", "3d", 0.8342, 0.1658, 0.881]], "relaxed_in": "r²SCAN", "starting_structure": "a calculated one from the Materials Project"}, "values": {"largest_longitudinal_e_C_per_m2": 1.31, "largest_longitudinal_d_pC_per_N": 12.4, "largest_shear_d_pC_per_N": 17.0, "size_of_hydrostatic_d_pC_per_N": 0.4, "largest_longitudinal_g_mV_m_per_N": 119, "largest_thickness_coupling_k2_percent": 9.1, "largest_shear_thickness_coupling_k2_percent": 15.6, "largest_clamped_film_e31f_C_per_m2": 1.32, "largest_harvesting_figure_GPa": 19.7, "e_C_per_m2": {"e15": -0.49, "e22": 0.01, "e31": -0.64, "e33": 1.31}, "d_pC_per_N": {"d15": -12.4, "d22": 0.2, "d31": -6.0, "d33": 12.4}, "elastic_constants_GPa": {"C11": 208, "C12": 126, "C13": 111, "C33": 212, "C44": 39.6, "C14": -0.3}}, "ground_state": {"method": "r²SCAN", "program": "dft", "energy_above_hull_meV_per_atom": 12, "magnetic_order": "none"}, "notes_on_the_results": {"notes": ["The longitudinal e is largest in size along c, at +1.31 C/m². Of that, −0.62 comes from the electrons with the atoms held, and +1.93 from the atoms' shifts, to which the vibration at 386 cm⁻¹ (78% O and 15% Zn, by kinetic energy) gives +1.56.", "A plate's most nearly longitudinal thickness vibration has a coupling k² of up to 9.1%, with the plate's normal along c. Along it, the static permittivity with the cell held is 9.1, and the stiffness against stretching is 212 GPa. A shear thickness vibration's k² is up to 15.6%, with the normal along (x, y, z) = (0.00, −0.55, 0.84).", "In a film that its substrate holds in the plane, the transverse coefficient e₃₁,f, which is the charge on its faces for a stretch in the plane, is up to 1.32 C/m² in size, with the film's normal along c. The harvesting figure e₃₁,f²/ε is up to 19.7 GPa, with the normal along c, where the film's relative permittivity is 10.0.", "In size, the largest longitudinal d is 12.4 pC/N, along c. The largest voltage coefficient g of a plate with electrodes on its faces, which is d over the free crystal's permittivity, both along its normal, is 119 mV m/N, along c. The largest shear coefficient of any cut is 17.0 pC/N in size, with the field along (x, y, z) = (0.00, −0.52, 0.85), and the shear in a plane that contains the field. The hydrostatic coefficient, which is the polarisation that an equal pressure on all sides gives, is 0.4 pC/N in size. For a field along the polar axis, in whichever sense gives the larger result, the least of the three principal strain coefficients is −6.0 pC/N."]}, "run_times": {"this_property": ["r²SCAN DFPT Γ-point phonons, permittivity and Born charges with their ground state (16 atoms, 150 k-points, 10×10×10 k-mesh for the field's response in a reduced basis): 14 min on 16 vCPUs (Intel Xeon).", "r²SCAN single point with Berry-phase polarisation, 5 runs (16 atoms, 175 k-points): 31 to 54 s each on 4 vCPUs (AMD EPYC), summing to 4.0 min.", "Together these used 4.0 vCPU-hours."]}}